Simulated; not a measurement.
{"material": "amorphous Ni₇₀W₃₀", "nominal_atomic_percent": {"Ni": 70.0, "W": 30.0}, "how_its_cells_were_made": "The learned potential PET-MAD-S 1.6 cooled 6 melts of about 100 atoms (starting temperature 2100 to 2200 K) at 16 to 150 K/ps, with its pressure corrected to DFT's, to 45% of their starting temperature, and then to 300 K in a few ps. VASP, in r²SCAN at one k-point, without spin, then relaxed each glass's atoms and volume at 0 K. So fast a quench leaves more disorder than a real glass has, and the composition may really crystallise or unmix.", "cell": "Number 5 of 6. One cell's values scatter about the glass's.", "atoms_in_the_cell": {"Ni": 70, "W": 30}, "structure": {"method": "A learned potential's quench, relaxed in r²SCAN by VASP.", "cubic_cell_side_angstrom": 10.668, "positions_angstrom": {"Ni": [[3.7, 1.28, 4.65], [1.57, 6.94, 1.99], [8.58, 8.96, 2.81], [7.66, 3.87, 6.75], [4.27, 9.18, 7.68], [3.81, 9.64, 3.72], [2.9, 10.09, 5.92], [2.3, 3.19, 4.08], [1.26, 1.96, 2.1], [6.14, 1.92, 9.28], [0.63, 1.32, 8.65], [6.76, 10.34, 10.37], [8.99, 9.82, 0.54], [9.76, 2.93, 9.63], [8.08, 6.52, 3.13], [8.15, 8.13, 5.02], [10.02, 3.21, 1.36], [5.53, 10.15, 5.62], [6.41, 10.26, 7.98], [1.8, 8.4, 4.22], [7.01, 2.24, 2.79], [7.22, 10.63, 1.92], [10.1, 1.14, 5.14], [5.93, 6.85, 4.37], [10.33, 9.85, 8.87], [2.58, 4.85, 9.94], [4.59, 0.19, 9.56], [0.79, 4.42, 6.09], [1.31, 5.92, 8.12], [9.52, 5.3, 4.87], [8.56, 7.4, 7.44], [5.99, 1.99, 5.09], [6.22, 8.92, 3.44], [3.8, 5.31, 3.9], [1.27, 5.58, 4.06], [7.54, 5.96, 5.91], [7.3, 1.5, 6.93], [2.48, 9.22, 1.74], [3.23, 8.96, 9.91], [3.59, 2.78, 0.57], [8.12, 8.82, 9.22], [2.52, 0.03, 8.27], [10.13, 9.55, 4.57], [8.29, 6.45, 9.6], [4.05, 7.05, 0.25], [0.85, 9.12, 10.62], [8.01, 1.93, 0.52], [10.37, 7.48, 8.98], [6.02, 5.59, 2.33], [6.21, 5.9, 10.57], [6.22, 3.66, 0.89], [0.2, 9.53, 2.24], [3.23, 2.32, 8.89], [2.38, 6.36, 6.0], [4.96, 5.62, 6.21], [10.29, 5.36, 2.28], [3.86, 6.7, 8.26], [4.19, 3.42, 5.47], [8.36, 4.1, 2.97], [3.36, 0.88, 2.24], [8.27, 5.19, 0.94], [1.32, 2.91, 10.56], [8.31, 2.64, 4.85], [5.46, 0.55, 3.27], [1.76, 7.02, 10.23], [5.53, 3.38, 7.43], [0.98, 3.62, 8.34], [4.07, 5.0, 1.31], [5.46, 1.34, 0.95], [6.37, 5.82, 8.16]], "W": [[4.07, 7.37, 2.64], [1.89, 8.27, 7.88], [9.69, 7.46, 0.83], [8.67, 9.86, 6.8], [6.99, 7.86, 1.2], [5.73, 8.2, 9.46], [4.59, 2.99, 2.91], [0.59, 10.27, 6.64], [3.08, 4.38, 7.34], [4.88, 9.58, 1.29], [1.86, 2.01, 6.42], [1.53, 0.35, 3.95], [6.38, 4.36, 4.45], [8.5, 0.83, 8.97], [10.55, 3.26, 3.94], [2.47, 0.53, 0.05], [4.49, 1.18, 7.08], [4.02, 7.93, 5.52], [7.72, 0.18, 4.53], [10.31, 7.38, 3.57], [9.53, 5.15, 7.73], [9.41, 0.92, 2.68], [10.62, 5.22, 10.36], [7.63, 3.97, 9.37], [6.31, 7.95, 6.78], [1.85, 4.37, 1.86], [10.54, 0.92, 0.29], [4.85, 4.26, 9.55], [0.03, 7.44, 6.2], [9.71, 2.48, 7.07]]}}, "density": {"method": "The volume that VASP's r²SCAN gave after the learned potential's quench.", "known_error": "Against 31 measured amorphous metals it was 3% high on average, and its root-mean-square error in a change was 9%.", "g_per_cm3": 13.2}, "resistivity": {"method": "Calculated by the Kubo–Greenwood formula, in r²SCAN without spin, by our plane-wave PAW DFT code, at 500 eV on a shifted 3×3×3 mesh. The formula's delta function is broadened to a half-width of 0.1 eV at 1/e of its height. The conductivity is averaged over the axes. The structure is VASP's relaxed one, with no thermal motion, so the temperature enters only by the Fermi function. Spin–orbit coupling, localisation beyond the cell, and a real sample's impurities, voids and surfaces are left out.", "known_error": "It narrowly missed our bar on 93 measured amorphous metals with under 40% of Mn, Fe and Co. It was about 10% low on average, and the root-mean-square error of the logarithm was 26% (32% among films), against 53% for one constant. By a split made afterwards, the 71 that are based on transition metals give 21% against 28%, with 83% of clearly different pairs in the right order, where our bar is 85%. All ten that measure over 300 µΩ cm came out at 0.4 to 0.7 of that. Only one of the 93 held nitrogen, and none was a boride or phosphide of an early transition metal.", "cautions": ["Some of these results are doubtful; see the notes after them."], "at_300_k_microohm_cm": 134.0, "at_other_broadenings_microohm_cm": {"0.05 eV": 133.0, "0.2 eV": 134.0, "0.4 eV": 130.0}, "notes_on_the_results": {"cautions": ["In this cell, Bragg reflections are stronger than in most of our glasses, and such partial order can lower the resistivity.", "Among the checked alloys that were calculated at 100 to 200 µΩ cm, one constant did as well as this method (22%), so a small difference from another such alloy may not be real."]}}, "density_of_states": {"method": "Our sums over the same levels, in r²SCAN without spin, by our plane-wave PAW DFT code, each broadened by exp(−x²/s²) with s = 0.15 eV, and counting both spins.", "known_error": "It wasn't checked against measurements. A measured Sommerfeld coefficient is larger than the bare one, by the electrons' coupling to vibrations and spins.", "at_the_fermi_level_per_ev_and_atom": 0.88}, "run_times": ["r²SCAN ground state and Kubo–Greenwood sums in our DFT code (100 atoms): 233 s on 16 vCPUs (AMD EPYC)."]}